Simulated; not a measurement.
{"formula": "RbLiZn3O4", "space_group": "Cm", "property": "spin–orbit splittings at the band edges", "method": {"name": "r²SCAN with spin–orbit coupling", "program": "dft", "known_error": "In our tests on 11 semiconductors with no atom heavier than tellurium, r²SCAN's split-off energies were typically 5% under the measured ones (in Carrier and Wei, arXiv:cond-mat/0403409), while its gaps are usually too narrow, and its spin splittings have had only one test against measurement (Sakano et al., arXiv:1205.3005)."}, "notes": ["The bands, and so the gap, were made self-consistent with spin–orbit coupling, with no atom moved.", "The remaining notes are on the crystal's structure and ground state.", "The gap of an oxide of Zn, Cd, In or tetravalent Sn in r²SCAN is often half the real one."], "structure": {"cell": {"a": 11.563, "b": 3.375, "c": 8.158, "beta": 134.51}, "sites": [["Rb", "2a", 0, 0, 0], ["Li", "2a", 0.1829, 0, 0.8057], ["Zn", "2a", 0.3829, 0, 0.5567], ["Zn", "2a", 0.6364, 0, 0.4643], ["Zn", "2a", 0.8072, 0, 0.1599], ["O", "2a", 0.238, 0, 0.6252], ["O", "2a", 0.4084, 0, 0.1867], ["O", "2a", 0.6108, 0, 0.8232], ["O", "2a", 0.7809, 0, 0.3742]], "relaxed_in": "r²SCAN", "starting_structure": "a calculated one, made by putting other elements into a structure from the Materials Project or the Crystallography Open Database and relaxing it with the learned potential PET-OMat"}, "values": {"r²SCAN_gap_without_the_coupling_eV": 2.28, "r²SCAN_gap_with_the_coupling_eV": 2.27, "valence_top_at": "Γ", "conduction_bottom_at": "Γ", "valence_spin_splitting_meV": 0, "valence_spin_splitting_coefficient_α_eV_Å": "under 0.05", "conduction_spin_splitting_meV": 0, "conduction_spin_splitting_coefficient_α_eV_Å": "under 0.05"}, "ground_state": {"method": "r²SCAN", "program": "dft", "energy_above_hull_meV_per_atom": 6, "magnetic_order": "none"}, "notes_on_the_results": {"notes": ["Without the coupling, the valence edge at Γ has three levels within 225 meV. With it, the second pair of levels there lies 33 meV lower than the first, and the third 235 meV lower. The closest fit to one threefold level has a split-off energy of 42 meV. That doesn't count as a value, since unrelated levels can fit so small an energy by chance.", "Without the coupling, the conduction edge isn't a threefold level that lies clear of the other bands, so it gets no split-off energy.", "Spins at the valence edge: the band's two branches lie within 1 meV of each other. Near Γ they have no splitting that is linear in k, or one with a coefficient under 0.05 eV Å. The fit gives about 0.018, which is too small to be resolved here.", "Spins at the conduction edge: the band's two branches lie within 1 meV of each other. Near Γ they have no splitting that is linear in k, or one with a coefficient under 0.05 eV Å. The fit gives about 0.007, which is too small to be resolved here."]}, "run_times": {"this_property": ["r²SCAN+SOC single point with band energies (9 atoms, 81 k-points, with a search for the band edges over many further k-points): 15 s on 16 vCPUs (AMD EPYC)."]}}